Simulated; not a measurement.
{"fragment": "HCHO", "formula": "CH2O", "covered_by": "PhMe*, 2 in the cell, or 1.1 a nm²", "abbreviations": {"PhMe": "toluene, C7H8"}, "face": "Mo(110)", "about": "Part of a network of reactions for the thermal atomic layer deposition of Mo on itself. The slab was cut from the crystal at rev-vdW-DF2's lattice (a = 3.149 Å), and is 6.7 Å thick, with its lowest 50% of atoms held. In rev-vdW-DF2's tests of this slab with Cl, CO and an adatom, a finer k-mesh than the energies' moved an energy of adsorption by up to 0.03 eV (1.5%), a wider cell (where the site was the same) by 0.02 eV (0.8%), and more held layers by 0.02 eV (0.9%), where the percentages are of those energies' mean size. ", "method": "Plane-wave PAW DFT in our DFT code. rev-vdW-DF2 made the structures and vibrations, from starts that learned potentials proposed, and r²SCAN+rVV10, optB88-vdW and RPBE are single points on those structures. optB88-vdW is close kin to rev-vdW-DF2, so their agreement shows little. RPBE has no dispersion, so it binds large fragments too weakly, to the slab and to each other. A star marks what is adsorbed. Energies are electronic, with no zero-point energy unless they say so. PET-MAD ran with D3 dispersion. The slab is Mo100, with its lowest 50 atoms held, in a cell of 1.75 nm² by 25 Å, with a dipole correction. Its k-mesh is 2×2 shifted for structures and 3×3 for energies, which are extrapolated from a Gaussian smearing of 0.2 eV. Each energy had a search for lower electronic states. rev-vdW-DF2's also tested for a magnet, and the other methods have spin only where it found one. In a bond or a structure the slab's atoms are marked (s) and the layer's (l), and z is from the slab's highest atom under the layer alone. Atoms count as bonded within 1.22 times the sum of their covalent radii plus 0.1 Å, and hollows of different stacking aren't told apart. Wavenumbers are with the slab held still, so by the reduced mass the stretch of a bond to one of its atoms is too low, by up to about half where that atom is much the lighter. The layer is held still too, so the stretch of a heavy atom's bond to one of its light atoms can be several times too low. The layer's copies are spectators, and whatever the equation names is added to them. Every structure has that same count, which stay whole on the slab but are arranged anew, and its energy is taken against the layer alone, as its own search arranged it, which needn't be the lowest way. What is added can squeeze the spectators into the rest of a small cell, which can cost more than on a wide face at this coverage. Only a metal atom that is added, bare or in a complex, may bond to spectators, and not if one of its ligands is their like. Any other bond to one counts as another species, and so as another step. Whether such a layer would form, or last at a process's temperature, isn't tested here.", "the_layer_alone_in_rev-vdW-DF2": {"copies_by_their_bonds": {"C to 1 Mo (×3); C to 2 Mo (×2); C to 3 Mo": 2}}, "known_errors": ["Against 9 binding energies of H, O and small molecules on Ru, Rh and Ir, derived from measurements, the mean absolute error was 0.33 eV (29% of the mean size) in rev-vdW-DF2, 0.49 (43%) in r²SCAN+rVV10, 0.33 (29%) in optB88-vdW and 0.29 (25%) in RPBE. In rev-vdW-DF2, all of them were too strong. RPBE's error is mostly that of NH₃ and two alkanes, which it binds too weakly or not at all. In rev-vdW-DF2, 7 differences between them of over 0.2 eV (0.61 on average) were 25% off, and 100% had the right sign. So rev-vdW-DF2 missed our pass mark (0.2 eV and 25%, with differences under 50% off and 85% right in sign). Trends between faces are barely tested. No measured case had a halogen, a precursor or a large ligand, or was on Mo or a compound.", "That check is of clean faces. Among spectators only two values were checked, water's binding among O on Ru and CO's barrier to burning among O on Rh (with 0.44 of a layer, against the measured 0.5), and the mean absolute error was 0.18 eV (20% of the mean size) in rev-vdW-DF2, 0.33 (37%) in r²SCAN+rVV10, 0.18 (21%) in optB88-vdW and 0.27 (30%) in RPBE. These are too few for a pass.", "A lower arrangement may exist. A fragment that is no step's reactant has seldom had such a start.", "Of 161 random states and tops on covered faces, a search twice as long from another seed found one lower by over 0.1 eV for 29 (18%), by 1.12 eV at most, and only a higher one for 25. It found one for 1 of the 2 that had none.", "In 14 random cases with no spin in the narrower cells, VASP's r²SCAN+rVV10 gave the saddles' heights over their two ends within 0.008 eV of this program's on average (1.0% of their mean size), and 0.04 eV at worst."], "search": "The learned potential PET-MAD relaxed 73 starts, and then 32 changes to the lowest. Another learned potential relaxed the lowest again. DFT relaxed 4 of the proposed structures.", "reaction": "HCHO(g) → HCHO*", "its_energy_eV": {"covered": {"rev-vdW-DF2": -2.4, "r²SCAN+rVV10": -2.69, "optB88-vdW": -2.35, "RPBE": -1.56, "range": "1.13 eV, 50% of their mean size (0.34 eV without RPBE)", "signs": "agree"}, "clean": {"rev-vdW-DF2": -2.39, "r²SCAN+rVV10": -2.68, "optB88-vdW": -2.33, "RPBE": -1.57}}, "rise_from_the_clean_face_eV": {"rev-vdW-DF2": -0.01, "r²SCAN+rVV10": -0.01, "optB88-vdW": -0.01, "RPBE": 0.01, "range": "0.02 eV, of values near zero (0.00 eV without RPBE)", "signs": "too near zero to tell"}, "in_rev-vdW-DF2": {"bonded": "C to 3 Mo; H to 1 Mo; O to 2 Mo", "bonded_on_the_clean_face": "C to 3 Mo; H to 1 Mo; O to 2 Mo", "bonds_to_the_slab_Å": {"C1–Mo(s)": [2.28, 2.48, 2.53], "H2–Mo(s)": [2.09], "O4–Mo(s)": [2.09, 2.22]}, "own_bonds_Å": {"C1–H2": 1.15, "C1–H3": 1.1, "C1–O4": 1.44}, "bader_charge_e": -1.02, "bader_charges_e": {"C1": -0.01, "H2": -0.02, "H3": 0.05, "O4": -1.05}, "work_function_eV": {"the_layer_alone": 3.99, "with_it": 3.91}, "wavenumbers_cm-1": "163 212 310 394 437 511 826 1063 1137 1361 2418 2938", "to_the_nearest_spectators_Å": ["O4–H(l) 3.15", "H2–H(l) 3.95"], "structure_Å": "C1 0.00 0.00 1.62; H2 0.34 1.06 1.92; H3 0.34 -0.64 2.45; O4 -1.44 0.00 1.54; Mo(s) -1.35 -1.30 -0.09; Mo(s) 1.34 -1.23 -0.07; Mo(s) 0.56 1.34 -0.13; Mo(s) -2.25 1.29 -0.07; H(l) -4.13 1.23 2.60; H(l) -0.15 4.95 2.44"}, "notes": ["Some of the clean face's values are from a cell of another width."], "run_times": ["a search for a fragment's layers with the learned potential PET-MAD (175 atoms): 1,630 s on 16 vCPUs (AMD EPYC).", "anneals by molecular dynamics, and relaxations with a learned potential, and not DFT (130 atoms): 56 s on one shared H100.", "relaxations with a learned potential, and not DFT, 2 runs (130 to 134 atoms): 1 to 2 s each on one shared H100.", "rev-vdW-DF2 relaxation of a slab in our DFT code, 8 runs (130 to 134 atoms): 280 to 563 s each on 16 vCPUs (AMD EPYC, Intel Xeon).", "rev-vdW-DF2 single point on a slab in our DFT code, with a search for lower electronic states, 3 runs (130 to 134 atoms): 67 to 2,132 s each on 16 vCPUs (AMD EPYC, Intel Xeon).", "a search for a fragment's poses with the learned potential PET-MAD (104 atoms): 108 s on 16 vCPUs (AMD EPYC).", "a search for a fragment's poses among spectators with the learned potential PET-MAD (134 atoms): 409 s on 16 vCPUs (AMD EPYC).", "r²SCAN+rVV10 single point on a slab in our DFT code, with a search for lower electronic states, 2 runs (130 to 134 atoms): 367 to 1,209 s each on 16 vCPUs (AMD EPYC, Intel Xeon).", "optB88-vdW single point on a slab in our DFT code, with a search for lower electronic states, 2 runs (130 to 134 atoms): 108 to 216 s each on 16 vCPUs (AMD EPYC, Intel Xeon).", "RPBE single point on a slab in our DFT code, with a search for lower electronic states, 2 runs (130 to 134 atoms): 113 to 120 s each on 16 vCPUs (AMD EPYC, Intel Xeon).", "rev-vdW-DF2 force constants of an adsorbate by finite differences in our DFT code (134 atoms): 1,672 s on 16 vCPUs (Intel Xeon)."]}